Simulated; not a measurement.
{"formula": "Ca2VO3(AsO4)", "space_group": "Cm", "property": "electric field gradients and quadrupole couplings", "method": {"name": "r²SCAN", "program": "dft", "known_error": "In our tests on 74 crystals, 83 quadrupole couplings of various elements lay typically 10% from the measured ones, and within 25% four times in five, though small ones can be far off."}, "notes": ["The gradients are for atoms at rest. Vzz is the tensor's principal value of largest size. A coupling is the size of eQVzz/h, for the isotope's tabulated quadrupole moment Q (Stone, IAEA, INDC(NDS)-0833, 2021). A site's number counts its element's sites in the structure's order.", "The remaining notes are on the crystal's structure and ground state.", "In our tests on thirteen oxides of pentavalent V, the gap in r²SCAN was from 13% narrower than the measured one to 30% wider, and more often wider."], "values": {"sites": {"Ca": {"Vzz_1e21_V_per_m2": 2.4, "asymmetry": 0.69, "isotope": "43Ca", "quadrupole_coupling_size_MHz": 2.36, "highest_NQR_line_MHz": 0.481}, "V": {"Vzz_1e21_V_per_m2": 4.69, "asymmetry": 0.31, "isotope": "51V", "quadrupole_coupling_size_MHz": 5.9, "highest_NQR_line_MHz": 1.25}, "As": {"Vzz_1e21_V_per_m2": 12.5, "asymmetry": 0.09, "Vzz_axis": "towards a neighbouring O", "isotope": "75As", "quadrupole_coupling_size_MHz": 93.9, "highest_NQR_line_MHz": 47.0}, "O1": {"Vzz_1e21_V_per_m2": 2.14, "asymmetry": 0.63, "isotope": "17O", "quadrupole_coupling_size_MHz": 1.32, "highest_NQR_line_MHz": 0.373}, "O2": {"Vzz_1e21_V_per_m2": 11.9, "asymmetry": 0.06, "isotope": "17O", "quadrupole_coupling_size_MHz": 7.38, "highest_NQR_line_MHz": 2.21}, "O3": {"Vzz_1e21_V_per_m2": 13.4, "asymmetry": 0.14, "isotope": "17O", "quadrupole_coupling_size_MHz": 8.31, "highest_NQR_line_MHz": 2.48}, "O4": {"Vzz_1e21_V_per_m2": 13.2, "asymmetry": 0.14, "isotope": "17O", "quadrupole_coupling_size_MHz": 8.2, "highest_NQR_line_MHz": 2.45}, "O5": {"Vzz_1e21_V_per_m2": -2.22, "asymmetry": 0.66, "isotope": "17O", "quadrupole_coupling_size_MHz": 1.37, "highest_NQR_line_MHz": 0.384}}}, "structure": {"cell": {"a": 7.16, "b": 9.282, "c": 4.926, "beta": 101.98}, "sites": [["Ca", "4b", 0, 0.1941, 0], ["V", "2a", 0.281, 0, 0.5876], ["As", "2a", 0.731, 0, 0.408], ["O", "2a", 0.1169, 0, 0.2874], ["O", "2a", 0.5083, 0, 0.4936], ["O", "2a", 0.8846, 0, 0.713], ["O", "4b", 0.2392, 0.3496, 0.2229], ["O", "4b", 0.2633, 0.1491, 0.777]], "relaxed_in": "r²SCAN", "starting_structure": "a calculated one from the Open Quantum Materials Database"}, "ground_state": {"method": "r²SCAN", "program": "dft", "energy_above_hull_meV_per_atom": 0, "magnetic_order": "none"}, "notes_on_the_results": {"notes": ["By Löwdin's projections, As's p orbital along the axis of Vzz holds 0.65 electrons, and the two across it 0.66 each on average. These counts move charge from anions to cations, so they compare only between sites with like neighbours, and to about 0.03 electron. In our tests an imbalance of under 0.2 electron followed the gradient poorly."]}, "run_times": {"this_property": ["r²SCAN single point with electric field gradients (11 atoms, 256 k-points): 28 s on 4 vCPUs (AMD EPYC).", "r²SCAN single point (11 atoms, 256 k-points): 38 s on 4 vCPUs (AMD EPYC).", "Together these used 4.4 vCPU-minutes."]}}